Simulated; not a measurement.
{"subject": "A step of wet etching: the Sc–N bond of Sc(OH)₂(H₂O)–NHSc(OH)₂(H₂O), attacked in water by HF₂⁻, with 3 further water molecules", "context": "The cluster is a free molecule that stands for one site of ScN, with no lattice to hold it. A metal starts with at most four neighbours here, fewer than it has in many solids, and so may react far more easily than its film. Its levels include its uptake of water, which is taken to be fast, so they aren't like for like with a nonmetal's. It can take up only the case's own few waters, which it shares with any second metal, so it may still have too few. The etchant is met in buffered and dilute HF. Clusters and etchants are crossed systematically, so this needn't be a workable etch, and one step's rate isn't a film's etch rate.", "cluster_smiles": "[OH][Sc]([OH])(<-[OH2])[NH:2][Sc:1]([OH])([OH])<-[OH2]", "etchant_smiles": "[F-:3].F", "numbered_atoms": "1 is the centre, 2 leaves it, and 3 or an atom like it attacks. Protons on N, O, S and halogens are free to move, so the names are of the starting forms.", "total_charge": -1, "method": {"search": "A learned potential (OrbMol-v2), with a correction for the solvent that we fitted to DFT, searched at random for the complexes, intermediates and saddles, with protons passing directly or by way of the other molecules. It kept only paths on which the named etchant breaks the named bond, though a water may bind the centre too, and which leave the cluster's other bonds whole. So an attack by another of the molecules, on another bond or on a capping group may be faster. It also left out structures with a further bridge to a metal, which can be much lower. Most of that search ran on a quicker network that we taught to copy the potential, which then refined the lowest. A second search tried more of the waters on each metal, and other ways of sharing them and their protons, at the minima and saddles of the likelier paths, and a third did so again at those that then seemed to decide the barrier. DFT converged those that seemed clearly lower, and ωB97M-V chose among them. B3LYP-D4 binds each of a metal's ligands about 10 kJ/mol more weakly than ωB97M-V. That, and its liking for H₃O⁺, were then allowed for in choosing those forms, the paths and the side wells. All structures are closed shells, so no path by way of radicals, or of the solid's own electrons and holes, was searched.", "structures_and_vibrations": "B3LYP-D4 in PySCF, in a C-PCM continuum of water with SMD's radii (but at least 2 Å for metals), then converged the lowest candidates, followed each saddle downhill to both its ends by relaxations in short steps, and gave the vibrations, by differences of its forces. Its basis is def2-SVP on H to F, and def2-TZVP on heavier atoms without the main groups' f functions, with diffuse functions on N, chalcogens and halogens. Every structure, vibration and energy here is from DFT or beyond. ", "energies": "Final energies are single points by PySCF, in the def2-TZVPD basis with density fitting, in SMD's continuum of water at 25 °C, with SMD18's radii for Br and I and at least 2 Å for each metal. Elements past Kr have def2's scalar-relativistic core potentials, and there is no other relativity, no spin–orbit coupling and no counterpoise correction. The second continuum is C-PCM, with 1.2 times the van der Waals radii (1.32 Å for H, and at least 2.4 Å for metals) and no surface tensions. The values in a vacuum are on the same structures. There most ions with two or more negative charges don't bind their last electrons, which only the basis holds in. CCSD(T) is a composite estimate of its basis limit in a vacuum, with ωB97M-V's solvation energy added: Hartree–Fock in quadruple zeta, MP2's correlation extrapolated from triple and quadruple zeta (both by PySCF), and Psi4's DLPNO-CCSD(T) less its local MP2 in triple zeta, with its normal cut-offs, but for a tight one on pairs and looser ones on triples. The bases are jun-cc-pV(n+d)Z for H, B to F and Al to Cl, cc-pwCVnZ for the d block, and aug-cc-pwCVnZ less its highest diffuse shell for the heavier p block, with core potentials from Cu on. The d block's outer cores and the heavier p block's d shells are correlated, and other cores are frozen. On 14 small reactions of ours, the local approximation was 0.014 eV (0.6% of their mean size) from canonical CCSD(T) on average, and at most 0.04 eV (3%), and bound every complex a little too weakly.", "charges_and_bond_orders": "Charges, Wiberg's bond orders (both in intrinsic atomic orbitals) and frontier levels are ωB97M-V's in SMD. Atoms are numbered by their lines in that point's own structure, and angles are in degrees.", "free_energies": "A free energy adds to each method's energy the zero-point and thermal terms of a rigid rotor and harmonic oscillator, with Grimme's free-rotor entropy for soft modes, at 1 mol/L. Each state is the lowest arrangement that was found for it, with no symmetry number or entropy of conformers, so values are for one bond. Changes of conformer and of hydrogen bonds, the moves of protons away from an intermediate's centre or within the reactants' and products' complexes, and a metal's uptake of water are all taken to be fast.", "barriers_and_rates": "The barrier is the largest rise in free energy along the path, from the separate reactants, their complex, or any intermediate that is reached before that rise's top. B3LYP-D4, with estimated thermal terms, judges which minima off the path are so reached. But where such a minimum seemed deep enough to raise the barrier, and its way in lay within about 30 kJ/mol of that top, ωB97M-V at 25 °C settles it for all methods. Every method's barrier is along the path that is lowest by ωB97M-V, which needn't be its own lowest. Rates are Eyring's, with no tunnelling or recrossing. The continuum is that of pure water at 25 °C at every temperature, which is a rough stand-in for a hot or concentrated bath, and its own entropy is counted in the energy. Bringing molecules together costs a gas's entropy here, so a barrier from the separate reactants probably grows too fast with temperature, by roughly 15 kJ/mol in 100 K, and these rates give no reliable activation energy."}, "known_errors": "These calculations missed their check against measurements, in every method. On 31 measured rates of molecules in water, ωB97M-V's barriers are 13 kJ/mol (17%) off on average, which is over a hundredfold in rate. It orders 49 of 53 clearly different pairs of molecules' rates rightly, but its differences are about as far off as the measured ones are large. Against 19 etch rates of Si, Ge and their compounds, each taken as one site's barrier, it's 27 kJ/mol (30%) off, and orders only 16 of 21 clear pairs rightly, so it doesn't predict selectivities. Its 22 activation energies are 30 kJ/mol (51%) too low on average. No molecule tested an oxidation, fluoride's attack on Si, or any bond of Si or Ge but Si–O, and nothing tested HfO₂, ZrO₂, a low-k film or any III–V compound but AlN. For metals, ωB97M-V's barriers are 15 kJ/mol (29%) too low on average for eight exchanges on dissolved Al and Ga. Against nine etch rates of metals' oxides they are 44 (54%) too low, and order only 8 of 14 clear pairs rightly. In our own tests, three new searches in place of the one, with an earlier and less thorough way of following them up, moved 102 barriers by 4 kJ/mol (6%) on average, 13 of them by over 10, and by at most 26. Converging and vibrating the structures again in a triple-zeta basis on every atom moved 21 smaller cases' barriers by 1.2 kJ/mol (1.4%) on average, and by at most 4. The forces leave out the grid's response. Adding it, on a finer grid, moved 34 structures' free energies by 0.3 kJ/mol on average (0.4% of a typical barrier), and by at most 3.", "separate_reactants": {"about": "The zero of every level is the cluster alone at 1 mol/L, and the etchant together with its waters at 1 mol/L, each in the continuum. The cluster's form has NH₂(Sc)(Sc) and OH(Sc) in place of the named form's NH(Sc)(Sc) and OH₂(Sc), since none was found that is clearly lower by ωB97M-V. Its metal has taken up no more water there, so the other levels include any that it then binds. The etchant's waters are arranged as in a further search, for forms with fewer hydrogen bonds, whose softer vibrations lower the free energy. ", "cluster": {"centre": "Sc6", "centre's_charge": 1.43, "centre's_neighbours": [{"atoms": "Sc6–N5", "group": "NH₂(Sc), which leaves", "length_ang": 2.185, "bond_order": 0.46, "charge": -1.04, "hydrogen_bonds_accepted": 0}, {"atoms": "Sc6–O7", "group": "OH", "length_ang": 1.953, "bond_order": 0.78, "charge": -0.93, "hydrogen_bonds_accepted": 0, "angle_from_the_leaving_atom": 105}, {"atoms": "Sc6–O8", "group": "OH", "length_ang": 2.018, "bond_order": 0.6, "charge": -0.88, "hydrogen_bonds_accepted": 1, "angle_from_the_leaving_atom": 102}, {"atoms": "Sc6–O9", "group": "OH", "length_ang": 1.95, "bond_order": 0.81, "charge": -0.91, "hydrogen_bonds_accepted": 0, "angle_from_the_leaving_atom": 110}], "highest_filled_eV": -10.562, "lowest_empty_eV": 0.489}, "etchant_with_its_waters": {"molecules": "HF₂⁻ + 3 H₂O", "highest_filled_eV": -11.33, "imaginary_modes_counted_as_real_per_cm": ["52i"]}}, "mechanism": "binding first: the metal takes a new group, beside its waters or in place of one, and the bond breaks afterwards", "lowest_path_found": [{"point": "the reactants' complex", "molecules": "Sc₂H₁₆NO₉⁺ + 2 F⁻", "free_energy_at_25_C_kJ_per_mol": {"ωB97M-V": -66.0, "PBE0-D3(BJ)": -52.2, "r²SCAN-D4": -71.7, "LC-ωPBE-D3(BJ)": -56.4, "ωB97M-V in C-PCM": -92.2}, "energy_without_thermal_terms_by_ωB97M-V_kJ_per_mol": -179.1, "centre": "Sc6", "centre's_charge": 1.35, "centre's_neighbours": [{"atoms": "Sc6–N5", "group": "NH₂(Sc), which leaves", "length_ang": 2.223, "bond_order": 0.44, "charge": -1.01, "hydrogen_bonds_accepted": 0}, {"atoms": "Sc6–O7", "group": "OH₂", "length_ang": 2.252, "bond_order": 0.3, "charge": -0.78, "hydrogen_bonds_accepted": 0, "angle_from_the_leaving_atom": 86}, {"atoms": "Sc6–O8", "group": "OH₂", "length_ang": 2.28, "bond_order": 0.28, "charge": -0.77, "hydrogen_bonds_accepted": 0, "angle_from_the_leaving_atom": 90}, {"atoms": "Sc6–O9", "group": "OH₂", "length_ang": 2.249, "bond_order": 0.31, "charge": -0.76, "hydrogen_bonds_accepted": 0, "angle_from_the_leaving_atom": 167}, {"atoms": "Sc6–O13", "group": "OH", "length_ang": 2.045, "bond_order": 0.58, "charge": -0.89, "hydrogen_bonds_accepted": 1, "angle_from_the_leaving_atom": 91}, {"atoms": "Sc6–O14", "group": "OH", "length_ang": 1.984, "bond_order": 0.76, "charge": -0.93, "hydrogen_bonds_accepted": 0, "angle_from_the_leaving_atom": 97}]}, {"point": "saddle 1", "what": "Between the two ends of its descents, Sc6–F10 forms.", "unstable_mode_per_cm": "115i", "that_mode_mostly_changes": ["Sc6–F10"], "free_energy_at_25_C_kJ_per_mol": {"ωB97M-V": -45.5, "PBE0-D3(BJ)": -27.5, "r²SCAN-D4": -52.1, "LC-ωPBE-D3(BJ)": -33.4, "ωB97M-V in C-PCM": -73.6}, "energy_without_thermal_terms_by_ωB97M-V_kJ_per_mol": -161.7, "centre": "Sc6", "centre's_charge": 1.37, "centre's_neighbours": [{"atoms": "Sc6–N5", "group": "NH₂(Sc), which leaves", "length_ang": 2.197, "bond_order": 0.49, "charge": -1.0, "hydrogen_bonds_accepted": 0}, {"atoms": "Sc6–O7", "group": "OH₂", "length_ang": 2.232, "bond_order": 0.31, "charge": -0.77, "hydrogen_bonds_accepted": 0, "angle_from_the_leaving_atom": 84}, {"atoms": "Sc6–O8", "group": "OH₂", "length_ang": 2.238, "bond_order": 0.3, "charge": -0.77, "hydrogen_bonds_accepted": 0, "angle_from_the_leaving_atom": 92}, {"atoms": "Sc6–O9", "group": "OH₂", "length_ang": 2.295, "bond_order": 0.27, "charge": -0.76, "hydrogen_bonds_accepted": 0, "angle_from_the_leaving_atom": 156}, {"atoms": "Sc6–F10", "group": "F", "length_ang": 2.736, "bond_order": 0.12, "charge": -0.73, "hydrogen_bonds_accepted": 2, "angle_from_the_leaving_atom": 144}, {"atoms": "Sc6–O13", "group": "OH₂", "length_ang": 2.193, "bond_order": 0.36, "charge": -0.73, "hydrogen_bonds_accepted": 0, "angle_from_the_leaving_atom": 80}, {"atoms": "Sc6–O14", "group": "OH", "length_ang": 1.964, "bond_order": 0.8, "charge": -0.91, "hydrogen_bonds_accepted": 0, "angle_from_the_leaving_atom": 99}], "other_imaginary_modes_counted_as_real_per_cm": ["6i"]}, {"point": "intermediate 1", "what": "an intermediate with the bond whole, and a new group other than water on the metal", "molecules": "Sc₂H₁₄NO₈F + F⁻ + H₂O", "free_energy_at_25_C_kJ_per_mol": {"ωB97M-V": -98.8, "PBE0-D3(BJ)": -82.1, "r²SCAN-D4": -103.3, "LC-ωPBE-D3(BJ)": -87.2, "ωB97M-V in C-PCM": -131.4}, "energy_without_thermal_terms_by_ωB97M-V_kJ_per_mol": -212.6, "centre": "Sc6", "centre's_charge": 1.36, "centre's_neighbours": [{"atoms": "Sc6–N5", "group": "NH₂(Sc), which leaves", "length_ang": 2.284, "bond_order": 0.35, "charge": -1.03, "hydrogen_bonds_accepted": 0}, {"atoms": "Sc6–O7", "group": "OH", "length_ang": 2.056, "bond_order": 0.57, "charge": -0.88, "hydrogen_bonds_accepted": 1, "angle_from_the_leaving_atom": 86}, {"atoms": "Sc6–O8", "group": "OH", "length_ang": 2.051, "bond_order": 0.59, "charge": -0.92, "hydrogen_bonds_accepted": 1, "angle_from_the_leaving_atom": 88}, {"atoms": "Sc6–O9", "group": "OH₂", "length_ang": 2.268, "bond_order": 0.29, "charge": -0.76, "hydrogen_bonds_accepted": 0, "angle_from_the_leaving_atom": 86}, {"atoms": "Sc6–F11", "group": "F", "length_ang": 1.979, "bond_order": 0.59, "charge": -0.65, "hydrogen_bonds_accepted": 0, "angle_from_the_leaving_atom": 176}, {"atoms": "Sc6–O14", "group": "OH₂", "length_ang": 2.277, "bond_order": 0.29, "charge": -0.77, "hydrogen_bonds_accepted": 0, "angle_from_the_leaving_atom": 89}]}, {"point": "saddle 2", "what": "Between the two ends of its descents, Sc6–F11 forms and Sc6–O13 breaks.", "unstable_mode_per_cm": "109i", "that_mode_mostly_changes": ["Sc6–F11"], "free_energy_at_25_C_kJ_per_mol": {"ωB97M-V": -71.8, "PBE0-D3(BJ)": -41.1, "r²SCAN-D4": -71.5, "LC-ωPBE-D3(BJ)": -54.3, "ωB97M-V in C-PCM": -99.9}, "energy_without_thermal_terms_by_ωB97M-V_kJ_per_mol": -175.5, "centre": "Sc6", "centre's_charge": 1.36, "centre's_neighbours": [{"atoms": "Sc6–N5", "group": "NH₂(Sc), which leaves", "length_ang": 2.219, "bond_order": 0.47, "charge": -0.98, "hydrogen_bonds_accepted": 0}, {"atoms": "Sc6–O7", "group": "OH", "length_ang": 2.073, "bond_order": 0.51, "charge": -0.91, "hydrogen_bonds_accepted": 1, "angle_from_the_leaving_atom": 98}, {"atoms": "Sc6–O8", "group": "OH", "length_ang": 2.065, "bond_order": 0.56, "charge": -0.88, "hydrogen_bonds_accepted": 1, "angle_from_the_leaving_atom": 81}, {"atoms": "Sc6–F10", "group": "F", "length_ang": 1.98, "bond_order": 0.57, "charge": -0.66, "hydrogen_bonds_accepted": 0, "angle_from_the_leaving_atom": 95}, {"atoms": "Sc6–F11", "group": "F", "length_ang": 2.585, "bond_order": 0.16, "charge": -0.72, "hydrogen_bonds_accepted": 2, "angle_from_the_leaving_atom": 139}, {"atoms": "Sc6–O12", "group": "OH₂", "length_ang": 2.383, "bond_order": 0.22, "charge": -0.77, "hydrogen_bonds_accepted": 0, "angle_from_the_leaving_atom": 79}, {"atoms": "Sc6–O13", "group": "OH₂", "length_ang": 2.395, "bond_order": 0.22, "charge": -0.77, "hydrogen_bonds_accepted": 0, "angle_from_the_leaving_atom": 161}]}, {"point": "intermediate 2", "what": "an intermediate with the bond whole, and a new group other than water on the metal", "molecules": "Sc₂H₁₄NO₈F₂⁻ + H₂O", "free_energy_at_25_C_kJ_per_mol": {"ωB97M-V": -125.5, "PBE0-D3(BJ)": -97.2, "r²SCAN-D4": -122.5, "LC-ωPBE-D3(BJ)": -109.6, "ωB97M-V in C-PCM": -159.0}, "energy_without_thermal_terms_by_ωB97M-V_kJ_per_mol": -231.4, "centre": "Sc6", "centre's_charge": 1.38, "centre's_neighbours": [{"atoms": "Sc6–N5", "group": "NH₂(Sc), which leaves", "length_ang": 2.248, "bond_order": 0.39, "charge": -1.02, "hydrogen_bonds_accepted": 0}, {"atoms": "Sc6–O7", "group": "OH₂", "length_ang": 2.275, "bond_order": 0.28, "charge": -0.74, "hydrogen_bonds_accepted": 0, "angle_from_the_leaving_atom": 81}, {"atoms": "Sc6–O8", "group": "OH", "length_ang": 2.056, "bond_order": 0.56, "charge": -0.91, "hydrogen_bonds_accepted": 1, "angle_from_the_leaving_atom": 90}, {"atoms": "Sc6–O9", "group": "OH₂", "length_ang": 2.239, "bond_order": 0.29, "charge": -0.77, "hydrogen_bonds_accepted": 0, "angle_from_the_leaving_atom": 90}, {"atoms": "Sc6–F10", "group": "F", "length_ang": 1.97, "bond_order": 0.59, "charge": -0.65, "hydrogen_bonds_accepted": 0, "angle_from_the_leaving_atom": 93}, {"atoms": "Sc6–F11", "group": "F", "length_ang": 1.993, "bond_order": 0.56, "charge": -0.67, "hydrogen_bonds_accepted": 0, "angle_from_the_leaving_atom": 166}]}, {"point": "saddle 3", "what": "Between the two ends of its descents, Sc6–N5 breaks and H20 moves from O7 to N5.", "unstable_mode_per_cm": "272i", "that_mode_mostly_changes": ["N5–H20", "O7–H20"], "free_energy_at_25_C_kJ_per_mol": {"ωB97M-V": -78.5, "PBE0-D3(BJ)": -59.8, "r²SCAN-D4": -89.0, "LC-ωPBE-D3(BJ)": -64.3, "ωB97M-V in C-PCM": -106.5}, "energy_without_thermal_terms_by_ωB97M-V_kJ_per_mol": -183.7, "centre": "Sc6", "centre's_charge": 1.41, "centre's_neighbours": [{"atoms": "Sc6–N5", "group": "NH₂(Sc), which leaves", "length_ang": 2.934, "bond_order": 0.11, "charge": -0.98, "hydrogen_bonds_accepted": 1}, {"atoms": "Sc6–O7", "group": "OH₂", "length_ang": 2.242, "bond_order": 0.29, "charge": -0.8, "hydrogen_bonds_accepted": 0, "angle_from_the_leaving_atom": 58}, {"atoms": "Sc6–O8", "group": "OH", "length_ang": 2.053, "bond_order": 0.56, "charge": -0.91, "hydrogen_bonds_accepted": 1, "angle_from_the_leaving_atom": 109}, {"atoms": "Sc6–O9", "group": "OH", "length_ang": 2.065, "bond_order": 0.51, "charge": -0.92, "hydrogen_bonds_accepted": 1, "angle_from_the_leaving_atom": 74}, {"atoms": "Sc6–F10", "group": "F", "length_ang": 1.999, "bond_order": 0.51, "charge": -0.63, "hydrogen_bonds_accepted": 1, "angle_from_the_leaving_atom": 78}, {"atoms": "Sc6–F11", "group": "F", "length_ang": 1.928, "bond_order": 0.67, "charge": -0.61, "hydrogen_bonds_accepted": 0, "angle_from_the_leaving_atom": 152}], "other_changing_bonds": [{"atoms": "N5–H20", "length_ang": 1.486, "bond_order": 0.28}, {"atoms": "O7–H20", "length_ang": 1.09, "bond_order": 0.55}]}, {"point": "the products' complex", "molecules": "ScH₉NO₅⁻ + ScH₇O₄F₂", "free_energy_at_25_C_kJ_per_mol": {"ωB97M-V": -193.5, "PBE0-D3(BJ)": -163.4, "r²SCAN-D4": -193.0, "LC-ωPBE-D3(BJ)": -178.9, "ωB97M-V in C-PCM": -225.9}, "energy_without_thermal_terms_by_ωB97M-V_kJ_per_mol": -285.8, "centre": "Sc6", "centre's_charge": 1.36, "centre's_neighbours": [{"atoms": "Sc6–N5", "group": "NH₃(Sc), which leaves", "length_ang": 6.628, "bond_order": 0, "charge": -0.81, "hydrogen_bonds_accepted": 0}, {"atoms": "Sc6–O7", "group": "OH₂", "length_ang": 2.226, "bond_order": 0.31, "charge": -0.77, "hydrogen_bonds_accepted": 0}, {"atoms": "Sc6–O8", "group": "OH₂", "length_ang": 2.239, "bond_order": 0.31, "charge": -0.76, "hydrogen_bonds_accepted": 0}, {"atoms": "Sc6–O9", "group": "OH₂", "length_ang": 2.22, "bond_order": 0.31, "charge": -0.76, "hydrogen_bonds_accepted": 0}, {"atoms": "Sc6–F10", "group": "F", "length_ang": 1.966, "bond_order": 0.59, "charge": -0.66, "hydrogen_bonds_accepted": 0}, {"atoms": "Sc6–F11", "group": "F", "length_ang": 1.973, "bond_order": 0.57, "charge": -0.66, "hydrogen_bonds_accepted": 0}, {"atoms": "Sc6–O12", "group": "OH", "length_ang": 2.012, "bond_order": 0.69, "charge": -0.96, "hydrogen_bonds_accepted": 0}]}], "barrier": {"at_25_C_kJ_per_mol": {"ωB97M-V": 46.9, "PBE0-D3(BJ)": 41.1, "r²SCAN-D4": 33.4, "LC-ωPBE-D3(BJ)": 45.3, "ωB97M-V in C-PCM": 52.5}, "range_over_the_methods_kJ_per_mol": 19.1, "that_range_as_percent_of_ωB97M-V's_barrier": 41, "by_ωB97M-V_it_runs": "from intermediate 2 to saddle 3", "its_parts_by_ωB97M-V_kJ_per_mol": {"energy_in_a_vacuum": 22.0, "the_continuum": 25.7, "zero_point_energy": -2.8, "thermal_enthalpy": -3.0, "minus_T_times_entropy": 5.1}, "the_same_rise_by_the_structures'_B3LYP-D4_kJ_per_mol": 45.3}, "rates": [{"celsius": 25, "barrier_by_ωB97M-V_kJ_per_mol": 46.9, "log10_of_the_rate_per_second_with_1_mol_per_L_of_etchant": {"ωB97M-V": 4.6, "PBE0-D3(BJ)": 5.6, "r²SCAN-D4": 6.9, "LC-ωPBE-D3(BJ)": 4.9, "ωB97M-V in C-PCM": 3.6}}, {"celsius": 80, "barrier_by_ωB97M-V_kJ_per_mol": 47.9, "log10_of_the_rate_per_second_with_1_mol_per_L_of_etchant": {"ωB97M-V": 5.8, "PBE0-D3(BJ)": 7.0, "r²SCAN-D4": 7.8, "LC-ωPBE-D3(BJ)": 6.0, "ωB97M-V in C-PCM": 4.9}}], "net_reaction": {"about": "That bond's reaction with the neutral reagent, between separate molecules in the continuum with no explicit water, each at 1 mol/L but for water, which is pure. The form of [OH][Sc]([OH])(<-[OH2])[NH][Sc]([OH])([OH])<-[OH2] that is used has NH₂(Sc)(Sc) and OH(Sc) in place of the named form's NH(Sc)(Sc) and OH₂(Sc), since none was found that is clearly lower by ωB97M-V. The form of [NH2][Sc]([OH])([OH])<-[OH2] that is used has NH₃(Sc) and OH(Sc) in place of the named form's NH₂(Sc) and OH₂(Sc), since none was found that is clearly lower by ωB97M-V. Against eight measured equilibria, ωB97M-V's net reactions are 28 kJ/mol (109%) too favourable for the four in which HF replaces a borate's OH, and 6 (47%) off on average for the rest. Against the NBS tables (Wagman et al., J. Phys. Chem. Ref. Data 11, Suppl. 2, 1982), ωB97M-V in SMD hydrates a lone HF 14 kJ/mol (43%) too weakly, and a water 4 kJ/mol (16%) too strongly, which by itself makes the side with HF too high.", "smiles": "F + [OH][Sc]([OH])(<-[OH2])[NH][Sc]([OH])([OH])<-[OH2] >> [NH2][Sc]([OH])([OH])<-[OH2] + [OH][Sc]([OH])(<-[OH2])[F]", "free_energy_at_25_C_kJ_per_mol": {"ωB97M-V": -114.1, "PBE0-D3(BJ)": -106.3, "r²SCAN-D4": -113.3, "LC-ωPBE-D3(BJ)": -114.4, "CCSD(T)": -110.7, "ωB97M-V in C-PCM": -108.2}, "energy_without_thermal_terms_by_ωB97M-V_kJ_per_mol": -104.5}, "other_saddles_or_held_points": {"about": "These are the structures' own B3LYP-D4 energies, with no thermal terms, above the reactants' complex. None is on the paths above.", "list": [{"between": ["the products' complex", "intermediate 1"], "is_a_saddle": false, "energy_kJ_per_mol": 31.7, "changing_bonds_ang": ["N–Sc 3.79"]}]}, "starts_in_the_search": 10570, "series": ["M(OH)₂(H₂O)–NHM(OH)₂(H₂O), in which what changes is the element M", "Sc(OH)₂(H₂O)–NHSc(OH)₂(H₂O) with each etchant"], "structures_ang": {"the separate cluster": ["O 0.676 -2.477 -1.333", "Sc -0.095 -1.773 0.285", "O -0.111 -2.988 1.796", "O -2.043 -0.980 -0.039", "N 0.978 0.025 0.777", "Sc 0.235 1.814 -0.232", "O 0.861 1.651 -2.075", "O -1.761 1.523 -0.193", "O 0.796 3.400 0.752", "H 1.103 -3.301 -1.598", "H 0.309 -3.852 1.901", "H -2.039 0.060 -0.121", "H -2.617 -1.335 -0.735", "H 1.970 -0.083 0.538", "H 1.646 2.041 -2.483", "H -2.345 2.032 0.388", "H 0.958 0.181 1.791", "H 1.479 4.062 0.579"], "the reactants' complex": ["O 2.284 -0.902 -1.466", "Sc 1.002 0.503 -2.121", "O -0.281 -1.147 -2.805", "O 1.213 1.437 -3.823", "N -0.769 0.922 -0.933", "Sc -1.185 -0.523 0.704", "O -0.645 1.146 2.117", "O 1.052 -0.909 0.925", "O -1.241 -1.727 2.602", "F -0.913 -0.020 4.367", "F 1.882 1.493 1.568", "O 2.053 1.969 -0.881", "O -1.210 -2.084 -0.617", "O -3.137 -0.196 0.835", "H 3.201 -0.661 -1.275", "H 0.147 -1.838 -3.333", "H 1.535 -1.075 0.068", "H 2.008 1.575 -4.356", "H -1.602 0.918 -1.531", "H -0.720 0.807 3.062", "H 1.473 -0.072 1.257", "H -1.132 -1.099 3.410", "H -2.066 -2.215 2.745", "H 2.001 1.818 0.130", "H 1.855 2.906 -1.033", "H 0.305 1.410 1.988", "H -2.053 -2.542 -0.744", "H -0.727 1.866 -0.538", "H -0.685 -1.611 -1.976", "H -3.645 -0.149 1.655"], "saddle 1": ["O 1.604 1.089 -3.752", "Sc 0.995 0.226 -2.070", "O 2.238 1.711 -0.945", "O 2.049 -1.252 -1.156", "N -0.639 1.057 -0.856", "Sc -1.124 -0.085 0.958", "O -0.327 1.701 2.034", "O 0.996 -0.759 1.210", "O -1.475 -1.976 2.211", "F -1.006 -0.063 3.691", "F 2.198 1.538 1.575", "O -0.345 -1.141 -2.820", "O -1.488 -1.608 -0.577", "O -2.986 0.488 1.202", "H 1.458 0.698 -4.624", "H 2.259 1.669 0.068", "H 1.401 -1.088 0.348", "H 1.939 -2.157 -1.479", "H -1.482 1.086 -1.438", "H -0.471 1.257 2.914", "H 1.559 0.028 1.439", "H -1.354 -1.400 3.032", "H -2.395 -2.281 2.221", "H -1.402 -2.539 -0.328", "H -0.995 -0.855 -3.477", "H 0.664 1.771 1.912", "H -1.075 -1.495 -1.513", "H -0.469 2.026 -0.576", "H 3.157 1.811 -1.234", "H -3.485 0.543 2.027"], "intermediate 1": ["O 1.709 -2.459 0.364", "Sc -0.250 -2.103 0.683", "O -1.580 -3.414 1.267", "O 0.333 -1.413 2.687", "N -0.918 -0.078 0.400", "Sc 0.752 1.470 0.215", "O 1.356 0.811 2.066", "O -0.620 2.917 0.694", "O 0.083 1.681 -1.942", "F 0.530 -0.663 -2.924", "F 2.239 2.750 -0.047", "O -0.542 -2.404 -1.474", "O -2.360 2.789 -1.290", "O 2.023 -0.103 -0.831", "H 2.296 -2.609 1.118", "H -1.481 -4.316 1.600", "H -0.378 -1.274 3.330", "H 0.787 -0.488 2.534", "H -1.476 0.239 1.198", "H 2.245 0.995 2.399", "H -0.280 3.815 0.810", "H -0.847 2.004 -1.958", "H 0.124 0.813 -2.432", "H -2.516 3.671 -1.657", "H -0.134 -1.707 -2.098", "H -1.448 -2.556 -1.781", "H -1.771 2.932 -0.486", "H -1.532 0.020 -0.413", "H 1.599 -0.347 -1.695", "H 2.056 -0.975 -0.339"], "saddle 2": ["O -2.769 0.006 1.611", "Sc -1.700 -1.114 0.344", "O -0.031 -1.117 1.817", "O -0.196 -2.320 -0.852", "N -0.908 0.560 -0.836", "Sc 1.185 1.286 -0.719", "O 1.574 0.728 1.239", "O 1.545 -0.593 -1.498", "O -2.008 -3.108 1.486", "F 1.103 2.336 -2.395", "F 2.488 3.362 0.104", "O 0.022 3.132 0.240", "O 3.562 1.404 -0.981", "O -3.180 -1.730 -0.852", "H -3.628 0.380 1.370", "H 0.659 -0.355 1.634", "H -0.545 -2.725 -1.659", "H 0.558 -1.676 -1.151", "H -1.525 1.369 -0.730", "H 1.685 1.392 1.932", "H 2.469 -0.876 -1.520", "H -1.756 -3.139 2.423", "H -2.907 -3.470 1.447", "H 0.483 -1.934 1.891", "H 0.935 3.510 0.381", "H -0.334 2.940 1.120", "H 3.841 1.546 -1.898", "H 3.454 2.313 -0.580", "H -3.055 -2.383 -1.553", "H -1.019 0.275 -1.815"], "intermediate 2": ["O 0.081 2.608 0.212", "Sc -1.203 1.022 -0.005", "O -2.550 1.594 1.423", "O -2.292 -0.919 -0.447", "N -0.015 -0.313 1.256", "Sc 1.051 -2.152 0.523", "O 2.858 -0.826 0.910", "O -0.749 -2.956 -0.063", "O 1.169 -1.277 -1.534", "F 1.095 -2.949 2.324", "F 2.351 -3.478 -0.198", "O 2.551 1.704 0.137", "O -2.872 1.972 -1.294", "O -0.338 0.709 -1.900", "H -0.051 3.151 1.002", "H -2.304 1.448 2.346", "H -2.692 -0.993 -1.326", "H -1.721 -1.758 -0.320", "H -0.666 -0.710 1.942", "H 2.760 0.133 0.639", "H -1.175 -3.587 0.534", "H 1.042 -1.906 -2.259", "H 0.558 -0.459 -1.737", "H 3.673 -1.139 0.489", "H 1.610 2.072 0.191", "H 3.103 2.331 0.627", "H -2.628 2.346 -2.155", "H -3.446 2.628 -0.869", "H 0.177 1.442 -2.264", "H 0.622 0.263 1.813"], "saddle 3": ["O -0.301 3.373 -0.181", "Sc -0.680 1.430 0.091", "O -1.185 1.536 2.049", "O -1.769 -0.537 0.159", "N 1.395 0.778 0.448", "Sc 1.368 -2.037 -0.377", "O 3.222 -1.017 0.363", "O -0.545 -2.542 -0.929", "O 1.573 -0.949 -2.120", "F 0.934 -2.155 1.571", "F 2.260 -3.706 -0.747", "O -1.133 -1.027 2.890", "O -2.750 1.918 -0.798", "O -0.226 0.862 -2.010", "H -0.038 3.731 -1.039", "H -0.857 2.265 2.594", "H -1.341 -1.321 -0.330", "H -1.807 -0.836 1.092", "H 1.520 1.075 1.422", "H 2.536 -0.173 0.433", "H -0.932 -3.313 -0.489", "H 1.438 -1.462 -2.930", "H 0.492 0.128 -2.111", "H 3.861 -0.795 -0.331", "H -1.068 -0.049 2.720", "H -0.331 -1.417 2.474", "H -3.090 2.817 -0.667", "H -3.478 1.320 -0.565", "H -0.965 0.610 -2.583", "H 1.895 1.489 -0.098"], "the products' complex": ["O 1.156 -1.411 -0.890", "Sc 0.538 0.454 -1.518", "O -1.395 0.072 -0.831", "O 2.204 0.875 -2.597", "N -0.387 2.420 -2.471", "Sc -0.387 -1.270 3.036", "O -1.594 -1.463 1.175", "O 1.308 -1.703 1.638", "O -0.092 0.826 2.363", "F -0.782 -3.174 3.327", "F 1.041 -1.112 4.389", "O -1.924 -0.599 4.147", "O -0.265 -0.493 -3.501", "O 1.022 1.494 0.187", "H -1.714 -2.356 0.819", "H -2.114 0.716 -0.853", "H 2.185 -1.400 1.914", "H 2.293 1.561 -3.271", "H -0.615 2.302 -3.461", "H -1.248 2.722 -2.009", "H 1.267 -1.593 0.612", "H 0.376 1.105 1.482", "H -0.821 1.447 2.502", "H -2.021 0.335 4.376", "H 1.864 -1.877 -1.355", "H -1.524 -0.827 0.357", "H -0.965 -1.155 -3.391", "H 0.400 -0.911 -4.070", "H 1.928 1.807 0.308", "H 0.263 3.208 -2.416"]}, "run_times": ["search by a learned potential (OrbMol-v2) plus a model of solvation (30 atoms): 654 s on 32 vCPUs (AMD EPYC).", "convergence of saddles, with the descents to their ends, by B3LYP-D4 in C-PCM water, in PySCF, 8 runs (30 atoms): 857 to 1,756 s each on 16 vCPUs (AMD EPYC, Intel Xeon).", "relaxation of the lowest candidates by B3LYP-D4 in C-PCM water, in PySCF, 7 runs (30 atoms): 145 to 793 s each on 16 vCPUs (AMD EPYC, Intel Xeon).", "search by a learned potential (OrbMol-v2) plus a model of solvation, 11 runs (11 to 30 atoms): 44 to 2,079 s each on 16 vCPUs (AMD EPYC, Intel Xeon).", "vibrations by B3LYP-D4 in C-PCM water, in PySCF, 10 runs (30 atoms): 1,084 to 1,954 s each on 32 vCPUs (AMD EPYC, Intel Xeon).", "def2-TZVPD single points in PySCF, in four functionals in SMD water, and in ωB97M-V also in C-PCM and a vacuum, 13 runs (30 atoms): 844 to 1,478 s each on 8 vCPUs (AMD EPYC, Intel Xeon).", "relaxation of the lowest candidates by B3LYP-D4 in C-PCM water, in PySCF (18 atoms): 319 s on 8 vCPUs (AMD EPYC).", "vibrations by B3LYP-D4 in C-PCM water, in PySCF (18 atoms): 409 s on 16 vCPUs (AMD EPYC).", "relaxation of the lowest candidates by B3LYP-D4 in C-PCM water, in PySCF, 7 runs (2 to 12 atoms): 12 to 139 s each on 4 vCPUs (AMD EPYC, Intel Xeon).", "vibrations by B3LYP-D4 in C-PCM water, in PySCF, 6 runs (2 to 12 atoms): 7 to 189 s each on 4 vCPUs (AMD EPYC, Intel Xeon).", "def2-TZVPD single points in PySCF, in four functionals in SMD water, and in ωB97M-V also in C-PCM and a vacuum, 6 runs (2 to 18 atoms): 11 to 588 s each on 4 vCPUs (AMD EPYC, Intel Xeon).", "search by a learned potential (OrbMol-v2) plus a model of solvation, 2 runs (2 to 9 atoms): 11 to 259 s each on 4 vCPUs (AMD EPYC)."]}